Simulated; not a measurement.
{"formula": "Ti4C2SbTe", "space_group": "P-6m2", "property": "Mössbauer parameters", "of": {"nucleus": "121Sb"}, "method": {"name": "r²SCAN", "program": "dft", "known_error": "In our tests its isomer shifts missed 16 measured ones by 0.5 mm/s on average, and its quadrupole couplings missed 83 measured ones of various elements, three of them Sb's, by 10% in the median."}, "notes": ["The parameters are for atoms at rest. Velocities are for the γ ray of 37.13 keV. The coupling is eQVzz, for the ground level's tabulated quadrupole moment Q of −543 mb (Stone, IAEA, INDC(NDS)-0833, 2021).", "The isomer shift is against InSb, from the density at the nucleus by a straight line that is fitted to the measured shifts of 16 sites. In our tests that line put InSb itself at +0.47 mm/s, and not at zero. How well it ranks similar crystals hasn't been tested.", "Spin–orbit coupling is left out, which can move the gradients at and beside Sb and Te. In our tests it moved some heavy elements' by next to nothing, and Bi's in Bi₂Se₃ by over half."], "values": {"sites": {"Sb": {"isomer_shift_mm_per_s": -0.11, "quadrupole_coupling_mm_per_s": 11.64, "Vzz_1e21_V_per_m2": -26.6, "asymmetry": 0, "Vzz_axis": "along c"}}}, "structure": {"cell": {"a": 3.298, "c": 12.763}, "sites": [["Ti", "2g", 0, 0, 0.3372], ["Ti", "2h", "1/3", "2/3", 0.1707], ["C", "2i", "2/3", "1/3", 0.2539], ["Sb", "1a", 0, 0, 0], ["Te", "1d", "1/3", "2/3", 0.5]], "relaxed_in": "r²SCAN", "starting_structure": "a calculated one from the Open Quantum Materials Database"}, "ground_state": {"method": "r²SCAN", "program": "dft", "energy_above_hull_meV_per_atom": 63, "magnetic_order": "none"}, "notes_on_the_results": {"notes": ["By Löwdin's projections, Sb's valence shell holds 1.65 s and 3.63 p electrons, of which the p orbital along the axis of Vzz holds 1.39 electrons, and the two across it 1.12 each on average. These counts move charge from anions to cations, so they compare only between sites with like neighbours, and to about 0.03 electron. In our tests such counts followed large changes of a gradient, but not always those of about 10%. In a few test crystals an s electron was worth about −19 mm/s of shift, and a p electron +1."]}, "run_times": {"this_property": ["r²SCAN single point with electric field gradients (8 atoms, 4,375 k-points): 14 s on 16 vCPUs (AMD EPYC).", "r²SCAN single point with electric field gradients (8 atoms, 1,805 k-points): 25 s on 4 vCPUs (AMD EPYC).", "r²SCAN single point (8 atoms, 900 k-points): 24 s on 4 vCPUs (AMD EPYC).", "Together these used 7.0 vCPU-minutes."]}}